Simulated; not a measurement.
{"formula": "Mg3(AsO4)2", "space_group": "P2_1/c", "property": "relaxed structure and formation energy", "method": {"name": "r²SCAN", "program": "dft", "known_error": "On oxides and halides in our tests, it missed measured formation enthalpies by 0.07 eV per atom and volumes by 1% on average. Its competing phases and elements may have used any of our builds. Put on one zero, their energies agreed within 0.13 meV per atom in nine of ten, but about one magnetic run in fifty ended in another state."}, "notes": ["A learned potential took the relaxation's first steps, and DFT finished it. No distortion of lower symmetry was looked for, except any that an order of spins or orbitals brings, so the crystal may be unstable against one.", "The hull is built from a list of measured and predicted phases of these elements, in the same method. Most of those were relaxed by a learned potential and then loosely by DFT, which in a few left the potential's cell as it was.", "A label such as Mg1 counts that element's sites, in the structure's order.", "The formation energy is relative to hcp Mg, black As (not its usual form) and O₂ molecules.", "The relaxed crystal is itself among the listed phases, one from the Materials Project.", "The gap in r²SCAN is typically 20 to 30% too narrow, by our tests."], "values": {"formation_energy_eV_per_atom": -2.226, "energy_above_hull_meV_per_atom": 7, "cohesive_energy_eV_per_atom": 4.81, "band_gap_eV": 4.75, "gap_is_direct": false, "least_direct_gap_eV": 4.78, "density_g_per_cm3": 3.39, "volume_Å3_per_atom": 13.23, "magnetic_order": "none", "dimensions_of_bonding": 3, "is_polar": false, "nearest_neighbours_Å": {"As–O": 1.67, "Mg–O": 1.97}, "neighbours": {"Mg1": "6 O (2 at 2.05, 2 at 2.14 and 2 at 2.15 Å) [MgO₆ octahedron, angles 81 to 99°]", "Mg2": "5 O at 1.97 to 2.14 Å [distorted MgO₅ trigonal bipyramid]", "As": "4 O at 1.67 to 1.70 Å [AsO₄ tetrahedron, angles 99 to 117°]", "O1, O2, O3 and O4": "1 As at 1.67 to 1.70 Å and 2 Mg at 1.97 to 2.15 Å"}, "shortest_distances_of_other_pairs_Å": {"Mg–Mg": 3.01}, "lowest_mixture_of_other_formulas": [{"formula": "Mg2As2O7", "space_group": "C2/m", "share_of_atoms": 0.615, "formation_energy_eV_per_atom": -2.047, "structure_is_from": "the Materials Project"}, {"formula": "Mg17O4(AsO6)2(AsO4)4", "space_group": "P2_1/c", "share_of_atoms": 0.385, "formation_energy_eV_per_atom": -2.463, "structure_is_from": "the Materials Project"}], "energy_above_that_mixture_meV_per_atom": -20}, "measured": ["Measured on Mg3(AsO4)2 (phase not stated): formation enthalpy -3059.8 kJ/mol (single crystal, 298.15 K).", "Measured on Mg3(AsO4)2 (phase not stated): formation enthalpy -3092.8 kJ/mol (298 K)."], "structure": {"cell": {"a": 5.313, "b": 8.326, "c": 9.012, "beta": 120.39}, "sites": [["Mg", "2a", 0, 0, 0], ["Mg", "4e", 0.0028, 0.1428, 0.6033], ["As", "4e", 0.349, 0.6961, 0.3054], ["O", "4e", 0.1727, 0.6244, 0.7413], ["O", "4e", 0.2014, 0.5654, 0.1403], ["O", "4e", 0.2652, 0.6474, 0.4573], ["O", "4e", 0.2899, 0.199, 0.115]], "relaxed_in": "r²SCAN", "before_relaxation": {"source": "a calculated one from the Materials Project", "space_group": "P2_1/c", "cell": {"a": 5.319, "b": 8.325, "c": 9.014, "beta": 120.35}, "sites": [["Mg", "2a", 0, 0, 0], ["Mg", "4e", 0.0013, 0.1435, 0.6021], ["As", "4e", 0.35, 0.6957, 0.3055], ["O", "4e", 0.1714, 0.6245, 0.741], ["O", "4e", 0.2024, 0.5641, 0.1402], ["O", "4e", 0.2668, 0.6474, 0.4587], ["O", "4e", 0.2881, 0.1985, 0.1153]]}}, "notes_on_the_results": {"notes": ["Through its 6 O, Mg1 shares edges with 2 Mg, and corners with 2 Mg (Mg–O–Mg 128°) and 6 As. Through its 5 O, Mg2 shares edges with 2 Mg and 1 As, and corners with 1 Mg (Mg–O–Mg 128°) and 3 As. Through its 4 O, As shares an edge with 1 Mg, and corners with 6 Mg.", "The crystal lies 7 meV per atom above another structure of this formula, one from the Materials Project in space group I-4. That structure has a formation energy of −2.233 eV per atom and 11.2 Å³ per atom, and is listed with 39 atoms in its primitive cell. On its own mesh of k-points, that structure's gap is 4.2 eV in r²SCAN.", "No moments survive from a start with parallel spins.", "The band gap is indirect, from a point near k = (0.02, 0.21, 0.37) to Γ. The least direct gap lies at Γ. Here k is in the reciprocal axes of the conventional cell."]}, "run_times": {"relaxation_and_ground_state": ["The learned potential PET-MAD, first guess at the structure, which DFT may not use (26 atoms): 18 s on 4 vCPUs (AMD EPYC).", "r²SCAN single point, 2 runs (26 atoms): 11 s (36 k-points, spin-polarised) and 11 s (112 k-points) on 16 vCPUs (AMD EPYC).", "r²SCAN relaxation (26 atoms, 36 k-points, 5 steps): 12 s on 16 vCPUs (AMD EPYC).", "r²SCAN single point with band energies, 2 runs (26 atoms, 36 k-points): 9 s (bands at 27 k-points) and 18 s (bands at 85 k-points) on 16 vCPUs (AMD EPYC).", "Together these used 17 vCPU-minutes."]}}